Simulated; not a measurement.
{"formula": "CaScBO4", "space_group": "P2_1/m", "property": "refractive index and optical absorption", "method": {"name": "r²SCAN by independent particles, moved to HSE06's gap, without excitons, local fields, phonons or spin–orbit coupling", "program": "dft", "known_error": "In our tests on 54 crystals with direct gaps over 1.2 eV, it missed the refractive index measured below the gap by 3% on average, while Abbe numbers were about a quarter too high, and absorption near the edge was often only half the measured."}, "notes": ["Coordinates of k are in the reciprocal axes of the conventional cell.", "The remaining notes are on the crystal's structure and ground state.", "The gap in r²SCAN is typically 20 to 30% too narrow, by our tests."], "structure": {"cell": {"a": 4.837, "b": 5.055, "c": 6.23, "beta": 107.66}, "sites": [["Ca", "2e", 0.2092, 0.25, 0.4267], ["Sc", "2e", 0.2868, 0.25, 0.9574], ["B", "2e", 0.7339, 0.25, 0.8149], ["O", "2e", 0.9101, 0.25, 0.0542], ["O", "2e", 0.9231, 0.25, 0.6681], ["O", "4f", 0.4656, 0.5197, 0.2262]], "relaxed_in": "r²SCAN", "starting_structure": "a calculated one from the Alexandria database"}, "values": {"refractive_index_at_long_wavelengths": 1.86, "electronic_permittivity": 3.45, "refractive_index_at_589_nm": 1.88, "refractive_index_at_589_nm_by_polarisation": {"along b": 1.85, "at 52° from a": 1.88, "at 34° from c": 1.91}, "birefringence_at_long_wavelengths": 0.062, "birefringence_at_589_nm": 0.063, "abbe_number": 50, "onset_of_direct_absorption_at_1_per_μm_eV": 5.62, "onset_above_band_gap_eV": 0.25, "onset_of_direct_absorption_at_10_per_μm_eV": 6.65, "direct_absorption_at_589_nm_per_μm": 0, "efficiency_of_an_ideal_solar_cell_0.5_μm_thick_by_direct_absorption_percent": 0.0}, "ground_state": {"method": "r²SCAN", "program": "dft", "energy_above_hull_meV_per_atom": 86, "magnetic_order": "none"}, "notes_on_the_results": {"notes": ["Every transition is moved up by 1.28 eV, which makes the least direct gap 5.54 eV, as in HSE06. The band gap in HSE06 is 5.38 eV, and without phonons nothing is absorbed between the two.", "The transition across r²SCAN's least direct gap, at a point near k = (0.29, 0, −0.04), is weak: its Kane energy 2|p|²/m is 0.12 eV, as a mean over polarisations. The first transition at that point whose mean Kane energy is 1 eV or more lies 0.70 eV higher.", "Some polarisation reaches 1 per μm at 5.56 eV, and at 6.50 eV all of them do, a spread of 0.93 eV. The first polarisation lies along b and the last at 5° from a, 90° apart.", "Up to 13 eV, the mean ε₂, smoothed by 0.1 eV, has peaks of 3.2 at 7.6 eV and 5.4 at 9.4 eV.", "The onsets share the error of HSE06's gap. In our tests on crystals other than halides to which it gave 4 to 6 eV, HSE06 missed 14 measured band gaps by 0.4 eV on average, nearly always too narrow, and 28 edges of absorption by as much, either way.", "The remaining notes are on the crystal's structure and ground state.", "The crystal lies 86 meV per atom above another structure of this formula, a measured one (COD 7044319) in space group Pnma."]}, "run_times": {"this_property": ["HSE06 single point with band energies (14 atoms, 36 k-points, bands at 4 k-points): 10 s on 16 vCPUs (AMD EPYC).", "r²SCAN single point with independent-particle optics (14 atoms, 120 k-points, 60-point k-mesh for the optics, 104 bands, k·p interpolation between the k-points): 31 s on 4 vCPUs (AMD EPYC).", "r²SCAN single point with independent-particle optics (14 atoms, 120 k-points, 1 k-point for the optics, 43 empty bands): 13 s on 4 vCPUs (AMD EPYC).", "Together these used 5.6 vCPU-minutes."]}}